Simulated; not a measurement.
{"formula": "ScCo5P3", "space_group": "Pnma", "property": "altermagnetism and spin splitting", "method": {"name": "r²SCAN", "program": "The DFT code and BoltzTraP2 26.3.1", "known_error": "Its classing of a given order agreed with a second analysis for all 137 antiferromagnets in our tests, and r²SCAN overstated the largest splitting by 40% in the one metal that we set against photoemission (Yang et al., arXiv:2405.12575)."}, "notes": ["The remaining notes are on the crystal's structure and ground state.", "r²SCAN can give a metal moments that are too large, or that the real one lacks, and can choose the wrong order."], "caution": "The crystal's structure or ground state is in some doubt; see the notes after the results.", "structure": {"cell": {"a": 11.525, "b": 3.564, "c": 10.06}, "sites": [["Sc", "4c", 0.202, 0.25, 0.0798], ["Co", "4c", 0.1755, 0.25, 0.7773], ["Co", "4c", 0.2, 0.25, 0.3819], ["Co", "4c", 0.4324, 0.25, 0.9645], ["Co", "4c", 0.4851, 0.25, 0.5934], ["Co", "4c", 0.49, 0.25, 0.2132], ["P", "4c", 0.1166, 0.25, 0.5789], ["P", "4c", 0.366, 0.25, 0.7648], ["P", "4c", 0.3908, 0.25, 0.4011]], "relaxed_in": "r²SCAN", "starting_structure": "a calculated one from the Materials Project"}, "values": {"is_altermagnet": true, "largest_spin_moment_within_a_sphere_μB": 1.28, "wave_type": "d", "mean_splitting_in_the_top_1_eV_of_filled_states_eV": 0.015, "mean_splitting_in_the_bottom_1_eV_of_empty_states_eV": 0.015, "largest_splitting_in_those_filled_states_eV": 0.11, "largest_spin_polarisation_of_a_current_percent": 7, "is_clearly_below_other_sorts_of_order": false, "best_other_order_less_best_altermagnet_meV_per_magnetic_atom": -11}, "ground_state": {"method": "r²SCAN", "program": "dft", "energy_above_hull_meV_per_atom": 0, "magnetic_order": "antiferromagnetic", "kind_of_order_is_decided_in_this_method": false}, "notes_on_the_results": {"notes": ["In the calculated order, spins are parallel out to 5.70 Å, and opposed in all of the Co5–Co5 pairs at 5.81 Å and in all of the Co4–Co5 pairs at 5.88 Å. That leaves out the Co atoms with smaller moments. An element's sites are numbered as they come in the structure. The real crystal's pattern can be another.", "It is an altermagnet, of d-wave type. No translation or inversion takes one spin's atoms to the other's, but a twofold screw rotation does. So the two spins' bands are split, with a sign that changes across two surfaces through Γ. Of the orders that were searched, the best that isn't an altermagnet lies within 4 meV per magnetic atom of it, which is too close to rank. An order that alternates from cell to cell is no altermagnet. For each of the 7 distinct ways to double the cell, the one that is most like this order was also run, with no atom moved from this order's own relaxed structure. The lowest of those, which alternates across the (001) planes, lies 11 meV per magnetic atom lower. The energy that is given for the best other order counts the lowest of the doubled cells too.", "The splittings leave out spin–orbit coupling, and are between each band and the same band of the other spin at its k-point. A mean splitting is over a mesh of 251 k-points that is skewed to keep off the planes where symmetry allows no splitting. The largest splitting found in the top 1 eV of the filled states is 0.11 eV, between −0.56 and −0.44 eV from the Fermi level, at a point near k = (0.22, 0.15, 0.2). Bands are paired in order of energy, which understates a splitting where they cross. By BoltzTraP2, at 300 K and with one relaxation time for both spins, a current is polarised by up to 7%, one way along [1 0 3] and the other way along [1 0 −3]. Here k is in the reciprocal axes of the conventional cell.", "The remaining notes are on the crystal's structure and ground state.", "The magnetic order is undecided, since the lowest states are too close to rank with confidence."]}, "run_times": {"this_property": ["r²SCAN single point with band energies (36 atoms, 240 k-points, bands at 125 k-points, spin-polarised): 3.2 min on 16 vCPUs (AMD EPYC).", "BoltzTraP2, band interpolation and Boltzmann transport for one spin (36 atoms, 17 bands, 147 irreducible k-points): 2 s on 16 vCPUs (Intel Xeon).", "r²SCAN single point, 8 runs (spin-polarised): from 54 s (36 atoms, 96 k-points) to 3.2 min (72 atoms, 48 k-points) on 16 vCPUs (AMD EPYC), summing to 17 min.", "Together these used 5.4 vCPU-hours."]}}